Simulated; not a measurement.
{"formula": "MgCd4O5", "space_group": "I-4", "property": "Pockels effect", "method": {"name": "r²SCAN perturbation theory for χ⁽²⁾, the Raman tensors, the Born charges and the vibrations at Γ, in a clamped cell at 0 K and at low optical frequency", "program": "The DFT code, with our own scripts for combining those by Veithen, Gonze and Ghosez's formula", "known_error": "The error of these figures isn't known, since our tests against measurement counted no such run."}, "notes": ["The remaining notes are on the crystal's structure and ground state.", "Another structure of this formula, one from Alexandria in space group I4/m, lies 56 meV per atom below the crystal.", "The gap of an oxide of Zn, Cd, In or tetravalent Sn in r²SCAN is often half the real one."], "caution": "Some of these results are doubtful; see the notes after them.", "structure": {"cell": {"a": 7.83, "c": 4.981}, "sites": [["Mg", "2a", 0, 0, 0], ["Cd", "8g", 0.1029, 0.2948, 0.5019], ["O", "2c", 0, 0.5, 0.25], ["O", "8g", 0.0898, 0.8146, 0.7725]], "relaxed_in": "r²SCAN", "starting_structure": "a calculated one, made by putting other elements into a structure from the Materials Project or the Crystallography Open Database and relaxing it with the learned potential PET-OMat"}, "values": {"largest_r_pm_per_V": null, "largest_n3r_pm_per_V": null, "largest_n3r_over_the_permittivity_along_the_field_pm_per_V": null}, "ground_state": {"method": "r²SCAN", "program": "dft", "energy_above_hull_meV_per_atom": 102, "magnetic_order": "none"}, "notes_on_the_results": {"notes": ["This run failed a check, so its figures are only in these notes, as calculated, and aren't given as values. In r²SCAN the least direct gap is only 0.68 eV, under our limit of 0.7 eV, below which a response of third order depends strongly on the gap, and may not be converged.", "The electrons' response keeps r²SCAN's own gap, which is about 0.7 eV on its k-mesh, though a mesh can miss the band edges. The cell is clamped, as above its acoustic resonances, so the part that a piezoelectric strain adds is left out.", "r in pm/V, with its electrons' and its ions' parts in brackets, and x, y and z along a, b and c: r₄₁ = +4.65 (+5.64, −0.99), r₆₃ = +4.57 (+5.57, −1.00), r₅₁ = +3.68 (+4.31, −0.63), r₁₃ = +3.62 (+4.26, −0.63), and symmetry gives the rest.", "The largest coefficient for any polarisation of the light and direction of the field is 6.81 pm/V, for light polarised at θ = 54° from z and φ = 26° from x, and a field at θ = 56° from z and φ = 26° from x. The clamped permittivity along that field is 9.90.", "Of that coefficient, taken as positive, the electrons give +8.16 pm/V and the ions −1.35. The ions' largest parts come from the vibrations at 262 cm⁻¹ (−0.59 pm/V, with its kinetic energy 42% on Mg, 33% on O and 25% on Cd), 256 cm⁻¹ (−0.32 pm/V, with 46% on Mg, 32% on O and 22% on Cd) and 120 cm⁻¹ (−0.24 pm/V, with 89% on Cd).", "The electrons' refractive index n at low frequency is 2.292 for light polarised across c and 2.278 along it. A field E changes the refractive index n by −n³rE/2.", "The product n³r reaches 81.5 pm/V, for about the same light and field as r.", "The ratio of n³r to the clamped permittivity along the field reaches 8.24 pm/V, for about the same light and field as r."]}, "run_times": {"this_property": ["r²SCAN DFPT Raman tensors and χ⁽²⁾ with their ground state (10 atoms, 5×5×5 k-mesh, 16×16×16 k-mesh for the density and further k-points of its own for the field's response): 31 min on 16 vCPUs (AMD EPYC).", "r²SCAN DFPT Γ-point phonons, permittivity and Born charges with their ground state (10 atoms, 256 k-points, 12×12×12 k-mesh for the density and further k-points of its own for the field's response): 3.1 min on 16 vCPUs (AMD EPYC).", "Together these used 9.2 vCPU-hours."]}}